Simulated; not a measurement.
{"formula": "Tl3RuBr2F6", "space_group": "C2/m", "property": "Mössbauer parameters", "of": {"nucleus": "99Ru"}, "method": {"name": "r²SCAN", "program": "dft", "known_error": "In our tests its isomer shifts missed 11 measured ones by 0.06 mm/s on average, of a range of 1.9."}, "notes": ["The parameters are for atoms at rest. Velocities are for the γ ray of 89.4 keV. The coupling is eQVzz, for the excited level's tabulated quadrupole moment Q of +231 mb (Stone, IAEA, INDC(NDS)-0833, 2021).", "The hyperfine field rests on the calculated magnetic order, leaves out its orbital and dipolar parts, which can be as large, and isn't given as a value. In our tests on two oxides, with parallel spins, it was 0.9 and 2.9 times the measured one.", "The isomer shift is against Ru metal, from the density at the nucleus by a straight line that is fitted to the measured shifts of 11 sites. Four of those are complex ions, which we calculated in salts of our own choice. We haven't compared this nucleus's calculated couplings with measured ones.", "Spin–orbit coupling is left out, which can move the gradients at and beside Tl. In our tests it moved some heavy elements' by next to nothing, and Bi's in Bi₂Se₃ by over half.", "The gradients are those of the magnetic state, whose order, uneven filling of the orbitals or slight distortion can give a site a gradient or an asymmetry that the structure's symmetry forbids.", "The gradient at Ru depends on how its open d shell is filled, which spin–orbit coupling, left out here, can change. In our tests on four salts of Fe with nearly degenerate d orbitals, the splittings were mostly 1.6 to 3 times too large.", "The remaining notes are on the crystal's structure and ground state.", "Without a U, r²SCAN can turn an insulating oxide or halide with moments into a metal.", "The magnetic orders were compared without spin–orbit coupling, which is strong on Ru, and can change which is lowest.", "r²SCAN can give a metal moments that are too large, or that the real one lacks, and can choose the wrong order."], "caution": "The crystal's structure or ground state is in some doubt; see the notes after the results.", "values": {"sites": {"Ru": {"isomer_shift_mm_per_s": 0.0, "quadrupole_coupling_mm_per_s": -0.21, "Vzz_1e21_V_per_m2": -2.65, "asymmetry": 0.34, "Vzz_axis": "at 60° to its shortest bond (to F)", "contact_hyperfine_field_T": null}}}, "structure": {"cell": {"a": 15.51, "b": 7.634, "c": 5.028, "beta": 91.71}, "sites": [["Tl", "2a", 0, 0, 0], ["Tl", "4f", 0.25, 0.25, 0.5], ["Ru", "2d", 0, 0.5, 0.5], ["Br", "4i", 0.2033, 0, 0.0011], ["F", "4i", 0.3912, 0, 0.6569], ["F", "8j", 0.0409, 0.3228, 0.73]], "relaxed_in": "r²SCAN", "starting_structure": "a calculated one from the Alexandria database"}, "ground_state": {"method": "r²SCAN", "program": "dft", "energy_above_hull_meV_per_atom": 77, "magnetic_order": "antiferromagnetic", "kind_of_order_is_decided_in_this_method": false}, "notes_on_the_results": {"notes": ["At Ru the calculation gives a contact hyperfine field of size 53.3 T.", "By Löwdin's projections, Ru's d orbitals hold 5.61 electrons, and dxy + dx²−y² − (dxz + dyz)/2 − dz² is −0.05, with z along the axis of Vzz. These counts move charge from anions to cations, so they compare only between sites with like neighbours, and to about 0.03 electron. A positive imbalance makes Vzz more positive, but uneven p orbitals, which aren't counted, often outweigh it.", "The remaining notes are on the crystal's structure and ground state.", "The magnetic order is undecided, since the lowest states are too close to rank with confidence."]}, "run_times": {"this_property": ["r²SCAN single point with electric field gradients, 2 runs (24 atoms, spin-polarised): 57 s (150 k-points) and 3.7 min (392 k-points) on 16 vCPUs (Intel Xeon).", "r²SCAN single point (24 atoms, 192 k-points, spin-polarised): 2.8 min on 16 vCPUs (Intel Xeon).", "Together these used 2.0 vCPU-hours."]}}